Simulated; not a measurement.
{"formula": "C10H12ClF6N4OPPtS", "space_group": "P-1", "property": "relaxed structure and formation energy", "method": {"name": "r²SCAN+rVV10", "program": "dft", "known_error": "On molecular and organic crystals with hydrogen in our tests, none with a Hubbard U, it put 14 formation energies 0.1 eV per atom below their measured enthalpies, and made volumes 5% too small, on average. Its competing phases and elements may have used any of our builds. Put on one zero, their energies agreed within 0.13 meV per atom in nine of ten, but about one magnetic run in fifty ended in another state."}, "notes": ["DFT took every step of the relaxation. No distortion of lower symmetry was looked for, except any that an order of spins or orbitals brings, so the crystal may be unstable against one.", "The values with spin–orbit coupling rest on a further run, with no atom moved. All the others leave it out.", "The hull is built from a list of measured and predicted phases of these elements, in the same method. Most of those were relaxed by a learned potential and then loosely by DFT, which in a few left the potential's cell as it was.", "In our tests the cohesive energies of 22 transition metals missed by 0.4 eV per atom on average, and a compound carries its elements' errors in proportion.", "The formation energy leaves out zero-point energy, which matters with so much hydrogen.", "The cohesive energy is relative to free atoms, and not to free molecules.", "An organic compound can lie far above the hull and still keep, since its bonds change only over high barriers.", "The groups are judged by their atoms' distances, and leave out bonds to metals.", "A label such as C1 counts that element's sites, in the structure's order.", "Our list of phases has no other structure of this formula, so none was compared.", "In a crystal of molecules, the gap in r²SCAN+rVV10 was typically 35 to 45% narrower than by G₀W₀ in our tests.", "With spin–orbit coupling a gap in r²SCAN+rVV10 is usually too narrow, so it needn't be nearer the real one than the gap without."], "caution": "Some of these results are doubtful; see the notes after them.", "structure": {"cell": {"a": 9.198, "b": 9.291, "c": 10.164, "alpha": 90.23, "beta": 72.85, "gamma": 77.24}, "sites": [["Pt", "2i", 0.1071, 0.2668, 0.0956], ["C", "2i", 0.0033, 0.8376, 0.1373], ["C", "2i", 0.0987, 0.4739, 0.7007], ["C", "2i", 0.103, 0.8206, 0.2179], ["C", "2i", 0.1666, 0.6354, -0.0043], ["C", "2i", 0.1946, 0.5376, 0.8725], ["C", "2i", 0.2317, 0.3613, 0.6518], ["C", "2i", 0.2335, 0.7034, 0.1802], ["C", "2i", 0.2917, 0.1058, 0.301], ["C", "2i", 0.3438, 0.3452, 0.7198], ["C", "2i", 0.4483, 0.2882, 0.1283], ["P", "2i", 0.27, 0.83, 0.587], ["O", "2i", 0.2031, 0.3964, 0.3423], ["N", "2i", 0.0339, 0.743, 0.0274], ["N", "2i", 0.0782, 0.5622, 0.8127], ["N", "2i", 0.2659, 0.6123, 0.0682], ["N", "2i", 0.3254, 0.4344, 0.8297], ["H", "2i", 0.0063, 0.4965, 0.6526], ["H", "2i", 0.0763, 0.8949, 0.3082], ["H", "2i", 0.1028, 0.076, 0.8398], ["H", "2i", 0.1798, 0.096, 0.3707], ["H", "2i", 0.2473, 0.2907, 0.5617], ["H", "2i", 0.314, 0.6802, 0.2409], ["H", "2i", 0.336, 0.0191, 0.2172], ["H", "2i", 0.3764, 0.1067, 0.3563], ["H", "2i", 0.4509, 0.2598, 0.6856], ["H", "2i", 0.4366, 0.3922, 0.079], ["H", "2i", 0.4831, 0.7156, 0.8], ["H", "2i", 0.495, 0.1939, 0.052], ["S", "2i", 0.258, 0.2789, 0.2294], ["Cl", "2i", 0.2955, 0.0696, 0.969], ["F", "2i", 0.0883, 0.8295, 0.6074], ["F", "2i", 0.2384, 0.8276, 0.7525], ["F", "2i", 0.2239, 0.0092, 0.6023], ["F", "2i", 0.3165, 0.6525, 0.5712], ["F", "2i", 0.2999, 0.8339, 0.4217], ["F", "2i", 0.4507, 0.8325, 0.5655]], "relaxed_in": "r²SCAN+rVV10", "before_relaxation": {"source": "a measured one from the Crystallography Open Database", "space_group": "P-1", "cell": {"a": 9.257, "b": 9.658, "c": 10.118, "alpha": 89.92, "beta": 73.19, "gamma": 76.36}, "sites": [["Pt", "2i", 0.1079, 0.2671, 0.0919], ["C", "2i", 0.0023, 0.8284, 0.1433], ["C", "2i", 0.0977, 0.4825, 0.7025], ["C", "2i", 0.1026, 0.8099, 0.2236], ["C", "2i", 0.1647, 0.6332, 0.001], ["C", "2i", 0.1922, 0.5395, 0.8765], ["C", "2i", 0.23, 0.3751, 0.6522], ["C", "2i", 0.2321, 0.6963, 0.187], ["C", "2i", 0.2968, 0.1059, 0.2978], ["C", "2i", 0.342, 0.3564, 0.7226], ["C", "2i", 0.4493, 0.283, 0.1253], ["P", "2i", 0.2671, 0.8325, 0.5878], ["O", "2i", 0.2027, 0.3907, 0.339], ["N", "2i", 0.0311, 0.7386, 0.0324], ["N", "2i", 0.0763, 0.5651, 0.8155], ["N", "2i", 0.264, 0.6086, 0.0723], ["N", "2i", 0.3239, 0.4397, 0.8345], ["H", "2i", 0.02, 0.4984, 0.6562], ["H", "2i", 0.0828, 0.8736, 0.3017], ["H", "2i", 0.088, 0.0945, 0.8331], ["H", "2i", 0.1978, 0.0867, 0.3514], ["H", "2i", 0.2451, 0.3154, 0.5723], ["H", "2i", 0.3001, 0.6794, 0.2431], ["H", "2i", 0.3506, 0.031, 0.2228], ["H", "2i", 0.3621, 0.1072, 0.3585], ["H", "2i", 0.4342, 0.2819, 0.6898], ["H", "2i", 0.4425, 0.3719, 0.0782], ["H", "2i", 0.4842, 0.7194, 0.8145], ["H", "2i", 0.494, 0.2013, 0.0564], ["S", "2i", 0.2603, 0.2743, 0.2266], ["Cl", "2i", 0.2937, 0.0752, 0.9693], ["F", "2i", 0.0909, 0.8419, 0.6024], ["F", "2i", 0.2284, 0.8287, 0.7528], ["F", "2i", 0.2332, 0.001, 0.6021], ["F", "2i", 0.3029, 0.6648, 0.5733], ["F", "2i", 0.3053, 0.8368, 0.4232], ["F", "2i", 0.4446, 0.8219, 0.574]]}}, "values": {"formation_energy_eV_per_atom": -0.671, "energy_above_hull_meV_per_atom": 243, "cohesive_energy_eV_per_atom": 4.63, "band_gap_eV": 2.6, "gap_is_direct": false, "least_direct_gap_eV": 2.64, "density_g_per_cm3": 2.52, "volume_Å3_per_atom": 10.91, "magnetic_order": "none", "formation_energy_with_spin_orbit_eV_per_atom": -0.669, "band_gap_with_spin_orbit_eV": 2.43, "least_direct_gap_with_spin_orbit_eV": 2.47, "covalent_groups_of_non_metals_per_formula_unit": {"C8H6N4": 1, "C2H6OS": 1, "PF6": 1}, "dimensions_of_bonding": 0, "is_polar": false, "nearest_neighbours_Å": {"C–H": 1.08, "C–N": 1.32, "O–S": 1.47, "P–F": 1.6, "Pt–N": 2.04, "Pt–Cl": 2.3}, "neighbours": {"Pt": "2 N at 2.04 and 2.07 Å, 1 S at 2.23 Å and 1 Cl at 2.30 Å [PtN₂SCl square, angles 80 to 100°]", "C1, C2, C7 and C9": "1 H at 1.08 Å, 1 N at 1.33 to 1.34 Å and 1 C at 1.38 to 1.39 Å (N–C–C 120 to 122°)", "C3 and C6": "1 H at 1.08 Å and 2 C at 1.38 to 1.39 Å (C–C–C 118°)", "C4 and C5": "2 N at 1.32 to 1.36 Å and 1 C at 1.47 Å", "C8 and C10": "3 H at 1.09 Å and 1 S at 1.77 Å", "P": "6 F (1 at 1.60 and 5 at 1.62 Å)", "O": "1 S at 1.47 Å", "N1 and N2": "2 C at 1.34 to 1.36 Å (117 to 118° apart) and 1 Pt at 2.04 to 2.07 Å", "N3 and N4": "2 C at 1.32 to 1.33 Å (117° apart)", "H1, H2, H3, H4, H5, H6, H7, H8, H9, H10, H11 and H12": "1 C at 1.08 to 1.09 Å", "S": "1 O at 1.47 Å, 2 C at 1.77 Å and 1 Pt at 2.23 Å", "Cl": "1 Pt at 2.30 Å", "F1, F2, F3, F4, F5 and F6": "1 P at 1.60 to 1.62 Å"}, "lowest_mixture_of_other_formulas": [{"formula": "C", "share_of_atoms": 0.257}, {"formula": "PNH3F5", "space_group": "P2_1/c", "share_of_atoms": 0.225, "formation_energy_eV_per_atom": -1.989, "structure_is_from": "the Materials Project"}, {"formula": "NH4HF2", "space_group": "Pmna", "share_of_atoms": 0.18, "formation_energy_eV_per_atom": -1.183, "structure_is_from": "the Materials Project"}, {"formula": "NH4Cl", "space_group": "P-43m", "share_of_atoms": 0.162, "formation_energy_eV_per_atom": -0.706, "structure_is_from": "the Materials Project"}, {"formula": "PtS", "space_group": "P4_2/mmc", "share_of_atoms": 0.054, "formation_energy_eV_per_atom": -0.518, "structure_is_from": "the Materials Project"}, {"formula": "C3H3O3N3", "space_group": "C2/c", "share_of_atoms": 0.054, "formation_energy_eV_per_atom": -0.711, "structure_is_from": "the Materials Project"}, {"formula": "NH4HPO3F", "space_group": "P-1", "share_of_atoms": 0.05, "formation_energy_eV_per_atom": -1.442, "structure_is_from": "the Materials Project"}, {"formula": "N2", "space_group": "P4_2/mnm", "share_of_atoms": 0.018, "formation_energy_eV_per_atom": -0.047, "structure_is_from": "the Materials Project"}], "energy_above_that_mixture_meV_per_atom": 243}, "measured": ["Measured at 85 K: a = 9.257 Å, b = 9.658 Å, c = 10.118 Å, α = 89.92°, β = 73.19° and γ = 76.36° (Villalobos et al., Organometallics, 2010; COD 4067355). The relaxed volume is 3.8% smaller. In the measured cell, the relaxed fractional coordinates put every atom but H within 0.15 Å of its measured place, and every H within 0.26 Å. A measured place of H is often rough, above all where it was found with X-rays, which hardly see H and put it too near the atom that it is bonded to."], "notes_on_the_results": {"notes": ["The strongest bonds, judged by their lengths, form separate PtC₁₀ON₄H₁₂SCl and PF₆ groups, and the shortest contact between those is H–F at 2.15 Å. Between atoms other than H it is C–F at 2.81 Å.", "The formation energy is relative to fcc Pt, graphite, black P (measured enthalpies usually start from red P or else from white P, which lies higher), O₂ molecules, N₂ molecules, H₂ molecules, orthorhombic S₈, Cl₂ molecules and F₂ molecules.", "No moments survive from a start with parallel spins.", "The band gap is indirect, from the zone-boundary point k = (0, 0.5, −0.5) to Γ. The least direct gap lies at a point near k = (0.04, −0.28, 0.06). Here k is in the reciprocal axes of the conventional cell.", "Its band edges weren't searched for again with spin–orbit coupling, so its gap with that may be too wide."]}, "run_times": {"relaxation_and_ground_state": ["The learned potential PET-MAD, first guess at the structure, which DFT may not use (74 atoms): 75 s on 4 vCPUs (AMD EPYC).", "r²SCAN+rVV10 single point, 3 runs (74 atoms, 12 k-points): from 7 s to 48 s (spin-polarised) on 16 vCPUs, summing to 81 s.", "r²SCAN+rVV10 relaxation, 7 runs (74 atoms): from 19 s (12 k-points, 2 steps) to 64 s (12 k-points, 19 steps) on 16 vCPUs (Intel Xeon), summing to 5.3 min.", "r²SCAN+rVV10 single point with band energies, 2 runs (74 atoms, 12 k-points): 19 s (bands at 44 k-points) and 41 s (bands at 83 k-points) on 16 vCPUs.", "r²SCAN+rVV10+SOC single point with band energies (74 atoms, 12 k-points, bands at 13 k-points): 69 s on 16 vCPUs (Intel Xeon).", "Together these used 2.4 vCPU-hours."]}}